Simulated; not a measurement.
{"series": "Core levels after adsorption of the hydrides of group 15 on bare Si(100), with buckled dimers (p(2×2))", "what_changes": "the element", "about": "These values are gathered from the members' own records, and the series may have further members that aren't given here. A pair of members is compared in the methods that have both. The methods disagree on it if two put it in opposite orders, each by more than any stated margin, and it's otherwise too close to tell if one is within that margin. Signs are counted likewise. A percentage is null where the mean size is within the margin. Agreement between methods doesn't show that they're right.", "quantities": [{"quantity": "shift of the named atom's line from the free molecule's, in eV", "methods_and_checks": ["Plane-wave PAW DFT in VASP 6.6.1, as the difference of total energies with and without a core hole, corrected on a surface for the hole's periodic images. Each functional takes the same structure, which r²SCAN+rVV10 in our DFT code relaxed, mostly from a learned potential's proposal. Each element's binding energies are tied to one measured line, so the functionals' agreement on their size shows little, and it's their changes between members that test them. The runs have a frozen core, and on our test molecules r²SCAN's 2p shifts of Al, Si, P and S were on average 6 to 7% larger than all-electron PySCF's, by up to 0.6 eV, and some metals' were off by as large a share or more. A small shift whose initial- and final-state parts nearly cancel can be off by a larger one. A member with unlike atoms of an element gives the sort that its note names. Unless the quantity names an element, that atom can be of another element from one member to the next, as the one that binds comes first. Outside metals each face has its own zero, its vacuum level, so a change of binding energy between faces includes that of their potentials, and spectra wouldn't show it as it stands. Members can differ in their site and coverage, and their own records have the known errors."], "members": [{"member": "NH3", "note": "1s of N in NH3, bonded to 3 H, and to Si of the surface; counted from free NH3's N bonded to 3 H", "r²SCAN": 1.38, "HSE06": 1.37, "PBEsol": 1.17}, {"member": "PH3", "note": "2p3/2 of P in PH3, bonded to 3 H, and to Si of the surface; counted from free PH3's P bonded to 3 H; its sort is unchecked against measurements", "r²SCAN": -0.06, "HSE06": -0.02, "PBEsol": -0.29}, {"member": "AsH3", "note": "3d5/2 of As in AsH3, bonded to 3 H, and to Si of the surface; counted from free AsH3's As bonded to 3 H; its sort is unchecked against measurements", "r²SCAN": -0.28, "HSE06": -0.24, "PBEsol": -0.47}], "agreement": {"margin": 0.1, "all methods": {"on_each_member's_sign": {"agree": 2, "disagree": 0, "too_close_to_tell": 1}, "on_each_pair's_order": {"agree": 3, "disagree": 0}}, "HSE06 against r²SCAN": {"on_each_member's_sign": {"agree": 2, "disagree": 0, "too_close_to_tell": 1}, "on_each_pair's_order": {"agree": 3, "disagree": 0}, "mean_difference": 0.0233, "mean_absolute_difference_as_percent_of_the_mean_size": 5.2, "mean_absolute_difference_in_changes_between_members_as_percent_of_their_mean_size": 3.0}, "PBEsol against r²SCAN": {"on_each_member's_sign": {"agree": 2, "disagree": 0, "too_close_to_tell": 1}, "on_each_pair's_order": {"agree": 3, "disagree": 0}, "mean_difference": -0.21, "mean_absolute_difference_as_percent_of_the_mean_size": 36.6, "mean_absolute_difference_in_changes_between_members_as_percent_of_their_mean_size": 2.4}}}, {"quantity": "shift from the substrate's own line, of a surface atom that the species has changed, in eV", "methods_and_checks": ["Plane-wave PAW DFT in VASP 6.6.1, as the difference of total energies with and without a core hole, corrected on a surface for the hole's periodic images. Each functional takes the same structure, which r²SCAN+rVV10 in our DFT code relaxed, mostly from a learned potential's proposal. Each element's binding energies are tied to one measured line, so the functionals' agreement on their size shows little, and it's their changes between members that test them. The runs have a frozen core, and on our test molecules r²SCAN's 2p shifts of Al, Si, P and S were on average 6 to 7% larger than all-electron PySCF's, by up to 0.6 eV, and some metals' were off by as large a share or more. A small shift whose initial- and final-state parts nearly cancel can be off by a larger one. A member with unlike atoms of an element gives the sort that its note names. Unless the quantity names an element, that atom can be of another element from one member to the next, as the one that binds comes first. Outside metals each face has its own zero, its vacuum level, so a change of binding energy between faces includes that of their potentials, and spectra wouldn't show it as it stands. Members can differ in their site and coverage, and their own records have the known errors."], "members": [{"member": "NH3", "note": "2p3/2 of surface Si bonded to 3 Si, and to N of the species", "r²SCAN": 0.83, "HSE06": 0.84, "PBEsol": 0.77}, {"member": "PH3", "note": "2p3/2 of surface Si bonded to 3 Si, and to P of the species; its sort is unchecked against measurements", "r²SCAN": 0.59, "HSE06": 0.6, "PBEsol": 0.56}, {"member": "AsH3", "note": "2p3/2 of surface Si bonded to 3 Si, and to As of the species; its sort is unchecked against measurements", "r²SCAN": 0.63, "HSE06": 0.66, "PBEsol": 0.6}], "agreement": {"margin": 0.1, "all methods": {"on_each_member's_sign": {"agree": 3, "disagree": 0}, "on_each_pair's_order": {"agree": 2, "disagree": 0, "too_close_to_tell": 1}}, "HSE06 against r²SCAN": {"on_each_member's_sign": {"agree": 3, "disagree": 0}, "on_each_pair's_order": {"agree": 2, "disagree": 0, "too_close_to_tell": 1}, "mean_difference": 0.0167, "mean_absolute_difference_as_percent_of_the_mean_size": 2.4, "mean_absolute_difference_in_changes_between_members_as_percent_of_their_mean_size": 8.3}, "PBEsol against r²SCAN": {"on_each_member's_sign": {"agree": 3, "disagree": 0}, "on_each_pair's_order": {"agree": 2, "disagree": 0, "too_close_to_tell": 1}, "mean_difference": -0.04, "mean_absolute_difference_as_percent_of_the_mean_size": 5.9, "mean_absolute_difference_in_changes_between_members_as_percent_of_their_mean_size": 12.5}}}]}